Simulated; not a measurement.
{"formula": "BaAlF5", "space_group": "P2_12_12_1", "property": "effective masses", "method": {"name": "r²SCAN without spin–orbit coupling or phonons, as the bare bands' conductivity masses, averaged over each edge's carriers at 300 K", "program": "The DFT code and BoltzTraP2 26.3.1"}, "notes": ["A carrier's mass is the harmonic mean over directions.", "The distance to the next band is the least at one k-point, among the states within 0.1 eV of the edge.", "A density-of-states mass gives the effective density of states at 300 K, and can lie under the conductivity mass where a band isn't parabolic.", "The remaining notes are on the crystal's structure and ground state.", "The gap of a halide in r²SCAN is typically 25 to 35% too narrow, by our tests."], "caution": "Some of these results are doubtful; see the notes after them.", "structure": {"cell": {"a": 4.87, "b": 5.624, "c": 13.693}, "sites": [["Ba", "4a", 0.2275, 0.1595, 0.3421], ["Al", "4a", 0.1784, 0.1493, 0.084], ["F", "4a", 0.0262, 0.8449, 0.4989], ["F", "4a", 0.0491, 0.9003, 0.0194], ["F", "4a", 0.1082, 0.6496, 0.332], ["F", "4a", 0.1512, 0.0491, 0.6669], ["F", "4a", 0.2006, 0.5959, 0.6485]], "relaxed_in": "r²SCAN", "starting_structure": "a measured one from the Crystallography Open Database"}, "values": {"electron_mass_mₑ": 0.5, "electron_masses_by_direction_mₑ": {"along a": 0.49, "along b": 0.51, "along c": 0.52}, "electron_density_of_states_mass_mₑ": 0.5, "effective_density_of_conduction_states_at_300_K_per_cm3": 8.9e+18, "conduction_bottom_at": "Γ", "distance_to_the_next_conduction_band_eV": 0.64, "hole_mass_mₑ": 15, "hole_masses_by_direction_mₑ": {"along a": 9.2, "along b": 21, "along c": 22}, "hole_density_of_states_mass_mₑ": 12, "effective_density_of_valence_states_at_300_K_per_cm3": 9.9e+20, "valence_top_at": "Γ", "distance_to_the_next_valence_band_eV": 0.0}, "ground_state": {"method": "r²SCAN", "program": "dft", "energy_above_hull_meV_per_atom": 0, "magnetic_order": "none"}, "notes_on_the_results": {"on_the_method": {"known_error": "We have no test on bands as narrow as its holes', whose masses depend strongly on the functional, and whose real carriers often hop as small polarons, while in our tests the electrons' masses of 12 semiconductors were 8% off HSE06's."}}, "run_times": {"this_property": ["r²SCAN single point with band energies, 6 runs (28 atoms, 24 k-points): from 25 s (bands at 40 k-points) to 2.8 min (bands at 320 k-points) on 16 vCPUs, summing to 7.5 min.", "BoltzTraP2, band interpolation and Boltzmann transport (28 atoms, 15 bands, 279 irreducible k-points): 16 s on 4 vCPUs (AMD EPYC).", "Together these used 2.0 vCPU-hours."]}}